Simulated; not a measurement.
{"formula": "BaMgSn3", "space_group": "I4mm", "property": "orbital make-up of the electronic states", "method": {"name": "r²SCAN, with Löwdin's projections of the states", "program": "our DFT code", "known_error": "In our tests on 61 crystals, our DFT code and VASP agreed within 0.05 eV on a centre and 1 point on a share nine times in ten, but another choice of orbitals often changes a share by 10 to 60% of itself, and typically moves a centre by 0.1 eV, or by 0.3 for an early metal's d and 0.7 for a metal's p."}, "notes": ["Our DFT code projects the states on free atoms' orbitals, made orthogonal by Löwdin's method, and our own script averages over energy, so counts and shares are approximate.", "A shell's centre is the mean energy of the middle 80% of its filled states, over all its element's atoms, and its marks are the means around their 10% and 90% points. Its count includes its share of the bonds, so a formally empty shell has one too.", "Energies are from the Fermi level, and states are counted down to −17 eV. A shell may have gaps between its marks, so its centre is a mean and needn't be a level. Weight in a distant band can pull a mark far out, and the centre too.", "Densities of states are of both spins, and are converged to about 5%, except beside narrow peaks and in dips. Those at the Fermi level are averaged over about 0.1 eV, so beside a steep edge they take in its tail.", "The rest of the states lies in shells that aren't named, such as most elements' outer s, or in no orbital, as between the atoms. Most metals' empty p shells aren't projected on, so their neighbours' counts and shares take in part of that weight.", "The empty d shell of Ba is projected on for the shares, and not for the counts.", "The d shell of Ba is wide enough to take in part of the neighbours' states, so its weight at the Fermi level can be too high.", "These states are calculated without spin–orbit coupling, which would split Ba 5p and Sn 5p.", "The remaining notes are on the crystal's structure and ground state.", "r²SCAN puts grey tin, the reference for Sn, about 0.1 eV per atom too far below white tin, the metal (against the real difference in Mehl et al., arXiv:2010.07168). So a metal's formation energy can be about 0.1 eV too high for each Sn atom, as our fit to measured intermetallics also finds, with a wide scatter. That changes its energy above the hull only where elemental Sn is a competing phase."], "caution": "The crystal's structure or ground state is in some doubt; see the notes after the results.", "structure": {"cell": {"a": 5.269, "c": 11.202}, "sites": [["Ba", "2a", 0, 0, 0], ["Mg", "2a", 0, 0, 0.3626], ["Sn", "2a", 0, 0, 0.6163], ["Sn", "4b", 0, 0.5, 0.2465]], "relaxed_in": "r²SCAN", "starting_structure": "a calculated one from the Alexandria database"}, "values": {"filled_shells": {"Ba 5p": {"electrons_per_atom": 6.0, "centre_eV": -14.5, "lower_mark_eV": -14.6, "upper_mark_eV": -14.4}, "Sn 5s": {"electrons_per_atom": 1.6, "centre_eV": -7.23, "lower_mark_eV": -9.6, "upper_mark_eV": -2.9}, "Sn 5p": {"electrons_per_atom": 3.1, "centre_eV": -2.59, "lower_mark_eV": -6.7, "upper_mark_eV": -0.6}}, "states_at_the_fermi_level_per_eV_per_atom": 0.38, "mean_states_per_eV_per_atom_in_ranges_from_the_fermi_level": {"−1.5 to 0 eV": 0.43, "−0.3 to 0 eV": 0.36, "0 to 0.3 eV": 0.36, "0 to 1.5 eV": 0.53}, "shares_at_the_fermi_level_percent": {"Sn 5p": 67, "Ba 5d": 13, "Sn 5s": 10, "the rest": 10}, "states_at_the_fermi_level_per_eV_per_atom_of_its_element": {"Ba 5d": 0.25, "Sn 5s": 0.061, "Sn 5p": 0.43}}, "ground_state": {"method": "r²SCAN", "program": "our DFT code", "energy_above_hull_meV_per_atom": 73, "magnetic_order": "none"}, "notes_on_the_results": {"notes": ["Within 1.5 eV of the Fermi level the density of states, per eV and atom and averaged over about 0.1 eV, is highest (0.83) at +1.45 eV. Within 1.5 eV of the Fermi level it is lowest (0.32) at +0.35 eV.", "The remaining notes are on the crystal's structure and ground state.", "Another structure of this formula, one from Alexandria in space group C2, lies 12 meV per atom below the crystal."]}, "run_times": {"this_property": ["Our DFT code, r²SCAN single point with density of states, 2 runs (5 atoms, 8×8×8 k-mesh, 14×14×14 k-mesh for the density of states): 96 to 98 s each on 4 vCPUs (Intel Xeon).", "Of these, the runs added for the analysis of the shells (methods run: r²SCAN) used 6.4 vCPU-minutes.", "Of these, the runs added for the analysis of the Fermi level (methods run: r²SCAN) used 6.5 vCPU-minutes.", "A calculation may also rest on runs that weren't added for it."]}}